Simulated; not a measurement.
{"formula": "Cu2ZnSnS4", "space_group": "P-42c", "property": "refractive index and optical absorption", "method": {"name": "r²SCAN by independent particles, moved to HSE06's gap, without excitons, local fields, phonons or spin–orbit coupling", "program": "dft", "known_error": "In our tests on 54 crystals with direct gaps over 1.2 eV, it missed the refractive index measured below the gap by 3% on average, while Abbe numbers were about a quarter too high, and absorption near the edge was often only half the measured."}, "notes": ["The onsets share the error of HSE06's gap. In our tests on 80 compounds of Cu or Ag, HSE06 missed the measured gap by 0.35 eV on average, and was usually too narrow.", "The remaining notes are on the crystal's structure and ground state.", "r²SCAN puts Cu's and Ag's filled d levels too high, so such a compound's gap is typically 0.6 to 1.1 eV too narrow, and can close."], "caution": "Some of these results are doubtful; see the notes after them.", "values": {"refractive_index_at_long_wavelengths": 2.79, "electronic_permittivity": 7.81, "refractive_index_at_589_nm": 3.15, "refractive_index_at_589_nm_by_polarisation": {"across c": 3.17, "along c": 3.1}, "birefringence_at_long_wavelengths": 0.025, "birefringence_at_589_nm": 0.065, "abbe_number": null, "onset_of_direct_absorption_at_1_per_μm_eV": 1.34, "onset_above_band_gap_eV": 0.05, "onset_of_direct_absorption_at_10_per_μm_eV": 2.19, "direct_absorption_at_589_nm_per_μm": 8.7, "efficiency_of_an_ideal_solar_cell_0.5_μm_thick_by_direct_absorption_percent": 31.7}, "measured": ["Measured on ZnCu2SnS4 (I-4): electronic permittivity 7.2 (room-temperature ellipsometry).", "Measured on ZnCu2SnS4 (I-4): electronic permittivity 7 (room-temperature ellipsometry).", "Measured on Cu2ZnSnS4 (I-4): electronic permittivity 6.95 (Sellmeier extrapolation to infinite wavelength, spectroscopic ellipsometry).", "Measured on Cu2ZnSnS4 (I-4): refractive index 1.912 (at 193.7 nm, 300 K, spectroscopic ellipsometry).", "Measured on Cu2ZnSnS4 (I-4): refractive index 2.715 (at 400 nm, 300 K, spectroscopic ellipsometry).", "Measured on Cu2ZnSnS4 (I-4): refractive index 2.694 (at 1549.8 nm, 300 K, spectroscopic ellipsometry).", "Measured on Cu2ZnSnS4 (I-4): refractive index 2.812 (at 619.9 nm, 300 K, spectroscopic ellipsometry).", "Measured on Cu2ZnSnS4 (I-4): refractive index 2.817 (at 590.4 nm, 300 K, spectroscopic ellipsometry)."], "structure": {"cell": {"a": 5.414, "c": 10.822}, "sites": [["Cu", "2b", 0.5, 0, 0.25], ["Cu", "2e", 0, 0, 0], ["Zn", "2f", 0.5, 0.5, 0], ["Sn", "2d", 0, 0.5, 0.25], ["S", "8n", 0.235, 0.2571, 0.6209]], "relaxed_in": "r²SCAN", "starting_structure": "a calculated one from the Open Quantum Materials Database"}, "ground_state": {"method": "r²SCAN", "program": "dft", "energy_above_hull_meV_per_atom": 3, "magnetic_order": "none"}, "notes_on_the_results": {"notes": ["Every transition is moved up by 0.83 eV, which makes the least direct gap 1.29 eV, as in HSE06. That is also its band gap.", "The transition across r²SCAN's least direct gap, at Γ, is allowed: its Kane energy 2|p|²/m is 1.14 eV, as a mean over polarisations (0.00 across c and 3.4 along c). Another strong transition lies only 0.08 eV higher, and isn't counted.", "The polarisations' onsets lie close together: their spread, from where one reaches 1 per μm to where all do, is 0.07 eV.", "Up to 8 eV, the mean ε₂, smoothed, has peaks of 6.7 at 2.6 eV and 8.5 at 5.5 eV.", "Light of 589 nm lies above the direct gap, so the index there is the real part of a complex one, which we haven't tested and which can change fast with the wavelength. The mean index rises by 0.0387 from 656 to 486 nm, for an Abbe number of 55.6, which doesn't count, since the crystal absorbs at or near those wavelengths.", "Sunlight (AM1.5G) offers 36.2 mA/cm² above the band gap of 1.29 eV, of which a film 500 nm thick on a mirror, with no reflection at its front, absorbs 34.9. With only the radiative loss of a perfect absorber with that gap, a film's efficiency would be 31.7%. That is as uncertain as the absorption near the edge.", "The shift exceeds the gap that it corrects, so the strength of the absorption near the edge is uncertain."]}, "run_times": {"this_property": ["HSE06 single point with band energies (16 atoms, 75 k-points, bands at 3 k-points): 97 s on 16 vCPUs (AMD EPYC).", "r²SCAN single point with independent-particle optics, 2 runs (16 atoms, 100 k-points): 38 s (1 k-point for the optics, 20 empty bands) and 8.5 min (62 empty bands) on 4 vCPUs (AMD EPYC).", "Together these used 62 vCPU-minutes."]}}